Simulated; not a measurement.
{"formula": "AgMg2WO6", "space_group": "P2_1/c", "property": "relaxed structure and formation energy", "method": {"name": "r²SCAN", "program": "dft", "known_error": "On oxides and halides in our tests, it missed measured formation enthalpies by 0.07 eV per atom and volumes by 1% on average. Its competing phases and elements may have used any of our builds. Put on one zero, their energies agreed within 0.13 meV per atom in nine of ten, but about one magnetic run in fifty ended in another state."}, "notes": ["A learned potential took the relaxation's first steps, and DFT finished it. No distortion of lower symmetry was looked for, except any that an order of spins or orbitals brings, so the crystal may be unstable against one.", "The values with spin–orbit coupling rest on a further run, with no atom moved and the spins started along c. All the others leave it out.", "The hull is built from a list of measured and predicted phases of these elements, in the same method. Most of those were relaxed by a learned potential and then loosely by DFT, which in a few left the potential's cell as it was.", "In our tests the cohesive energies of 22 transition metals missed by 0.4 eV per atom on average, and a compound carries its elements' errors in proportion.", "A label such as O1 counts that element's sites, in the structure's order.", "The formation energy is relative to fcc Ag, hcp Mg, bcc W and O₂ molecules.", "The relaxed crystal is itself among the listed phases, one from the Materials Project.", "Its gap is called direct or indirect in the zone of the magnetic cell, which is twice as large as the crystal's primitive cell and folds its bands.", "r²SCAN can choose the wrong magnetic order, or give one to a crystal that really has none."], "caution": "Some of these results are doubtful; see the notes after them.", "structure": {"cell": {"a": 5.133, "b": 5.313, "c": 9.688, "beta": 121.1}, "sites": [["Ag", "2a", 0, 0, 0], ["Mg", "4e", 0.2109, 0.0276, 0.713], ["W", "2d", 0.5, 0, 0.5], ["O", "4e", 0.1547, 0.1683, 0.4744], ["O", "4e", 0.2132, 0.729, 0.3731], ["O", "4e", 0.4516, 0.1505, 0.3093]], "relaxed_in": "r²SCAN", "before_relaxation": {"source": "a calculated one from the Materials Project", "space_group": "P2_1/c", "cell": {"a": 5.231, "b": 5.37, "c": 9.915, "beta": 121.36}, "sites": [["Ag", "2a", 0, 0, 0], ["Mg", "4e", 0.2143, 0.031, 0.7165], ["W", "2d", 0.5, 0, 0.5], ["O", "4e", 0.1462, 0.1668, 0.4662], ["O", "4e", 0.2176, 0.7258, 0.3752], ["O", "4e", 0.4536, 0.1443, 0.3081]]}}, "values": {"formation_energy_eV_per_atom": -2.108, "energy_above_hull_meV_per_atom": 111, "cohesive_energy_eV_per_atom": 5.24, "band_gap_eV": 0.56, "gap_is_direct": false, "least_direct_gap_eV": 0.65, "density_g_per_cm3": 6.41, "volume_Å3_per_atom": 11.31, "magnetic_order": "antiferromagnetic", "kind_of_order_is_decided_in_this_method": true, "net_moment_μB_per_formula_unit": 0.0, "formation_energy_with_spin_orbit_eV_per_atom": -2.103, "band_gap_with_spin_orbit_eV": 0.56, "dimensions_of_bonding": 3, "is_polar": false, "nearest_neighbours_Å": {"W–O": 1.88, "Ag–O": 2.0, "Mg–O": 2.03}, "neighbours": {"Ag": "6 O (2 at 2.00, 2 at 2.36 and 2 at 2.80 Å, the nearest two 180° apart) [2 more O at 3.07 Å]", "Mg": "6 O at 2.03 to 2.30 Å [MgO₆ octahedron, uneven bonds, angles 72 to 116°]", "W": "6 O (2 at 1.88, 2 at 1.91 and 2 at 1.97 Å) [WO₆ octahedron, angles 85 to 95°]", "O1": "1 W at 1.88 Å, 1 Ag at 2.00 Å and 2 Mg at 2.09 and 2.30 Å", "O2": "1 W at 1.97 Å, 2 Mg at 2.06 and 2.29 Å and 1 Ag at 2.36 Å", "O3": "1 W at 1.91 Å, 2 Mg at 2.03 and 2.08 Å and 1 Ag at 2.80 Å"}, "shortest_distances_of_other_pairs_Å": {"Ag–Mg": 3.07, "Mg–W": 3.11, "Mg–Mg": 3.55, "Ag–W": 3.69}, "lowest_mixture_of_other_formulas": [{"formula": "MgWO4", "space_group": "P2/c", "share_of_atoms": 0.6, "formation_energy_eV_per_atom": -2.655, "structure_is_from": "the Materials Project"}, {"formula": "AgO", "space_group": "P2_1/c", "share_of_atoms": 0.2, "formation_energy_eV_per_atom": -0.156, "structure_is_from": "the Materials Project"}, {"formula": "MgO", "space_group": "Fm-3m", "share_of_atoms": 0.2, "formation_energy_eV_per_atom": -2.973, "structure_is_from": "the Materials Project"}], "energy_above_that_mixture_meV_per_atom": 111}, "notes_on_the_results": {"notes": ["Through its 6 O, Ag shares faces with 2 Mg, and corners with 6 Mg and 6 W. Through its 6 O, Mg shares a face with 1 Ag, edges with 1 Mg and 2 W, and corners with 3 Ag, 4 Mg (Mg–O–Mg 118 to 133°) and 2 W. Through its 6 O, W shares edges with 4 Mg, and corners with 6 Ag and 4 Mg.", "Another structure of this formula, one from the Materials Project in space group P1, lies 14 meV per atom below the crystal. That structure has a formation energy of −2.122 eV per atom and 11.4 Å³ per atom, and is listed with 10 atoms in its primitive cell. On its own mesh of k-points, that structure's gap is 0.4 eV in r²SCAN (a full calculation may find another magnetic order, and a gap that differs by about 1 eV).", "Without a U, the gap in r²SCAN of a compound with moments on an open d shell can be several times too narrow."]}, "run_times": {"relaxation_and_ground_state": ["The learned potential PET-MAD, first guess at the structure, which DFT may not use (20 atoms): 13 s on 4 vCPUs (AMD EPYC).", "r²SCAN single point, 2 runs (20 atoms): 12 s (120 k-points, light settings) and 16 s (36 k-points, spin-polarised) on 4 vCPUs (AMD EPYC).", "r²SCAN single point, 14 runs (spin-polarised): from 9 s (20 atoms, 120 k-points, light settings) to 58 s (40 atoms, 200 k-points) on 16 vCPUs, summing to 4.7 min.", "r²SCAN relaxation, 2 runs (spin-polarised): 27 s (20 atoms, 180 k-points, 7 steps) and 93 s (40 atoms, 200 k-points, 5 steps) on 16 vCPUs (AMD EPYC).", "r²SCAN single point with band energies, 3 runs (40 atoms, spin-polarised): from 29 s (32 k-points, bands at 15 k-points) to 98 s (200 k-points, bands at 102 k-points) on 16 vCPUs (AMD EPYC), summing to 3.3 min.", "r²SCAN+SOC single point with band energies (40 atoms, 32 k-points, bands at 15 k-points): 85 s on 16 vCPUs (AMD EPYC).", "Together these used 3.1 vCPU-hours."]}}